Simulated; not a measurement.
{"formula": "W8Cr", "space_group": "I4/mmm", "property": "optical response and colour of a metal", "method": {"name": "r²SCAN", "program": "dft", "known_error": "In our tests on 21 metals, its reflectance near 633 nm missed the measured one by 4 percentage points in the median, but by 19 to 28 in copper, TiN and AuAl₂, and in an earlier test by 38 in VN."}, "notes": ["The spectrum is that of independent particles, without local fields or spin–orbit coupling. The free electrons' damping isn't calculated, but taken as 0.1 eV. The transitions between bands are smeared by 0.1 eV, and their lifetimes, which would smooth peaks and dips, are left out.", "A reflectance is a flat surface's at normal incidence, and the colour is that of its mirror reflection in daylight. They and ε are means over polarisations. The film is free-standing and has that mean ε, and the sunlight is AM1.5G. The sphere is far smaller than the wavelength, and a value for a range is a mean over photon energy.", "The lowest plasmon is taken as the first energy at which ε₁ rises through zero with an ε₂ under 2, or under 5 if that zero is sharp. The strongest peak of energy loss can lie far higher. Over 8 eV ε₁ often grazes zero, so the plasmon can be many eV wide, and another zero could have counted. Its energy hasn't been tested against measurement.", "The remaining notes are on the crystal's structure and ground state.", "r²SCAN puts the magnetic metals Cr, Fe and Co too low in energy beside many of their compounds, so one that has been made can seem unstable, most of all where that element is among its competing phases."], "structure": {"cell": {"a": 9.414, "c": 3.143}, "sites": [["W", "8h", 0.3361, 0.3361, 0], ["W", "8i", 0.3315, 0, 0], ["Cr", "2a", 0, 0, 0]], "relaxed_in": "r²SCAN", "starting_structure": "a calculated one from the Alexandria database"}, "values": {"unscreened_plasma_energy_of_free_electrons_eV": 6.6, "least_unscreened_plasma_energy_over_polarisations_eV": 6.53, "polarisation_of_plasmon_and_onset": "none, as they are those of the mean ε", "lowest_plasmon_eV": 10.48, "interband_onset_eV": null, "reflectance_percent": {"450 nm": 54, "550 nm": 56, "633 nm": 58, "650 nm": 59}, "permittivity_at_633_nm": {"ε1": 1.6, "ε2": 28}, "interband_ε2": {"0.5 eV": 44, "0.75 eV": 34, "1 eV": 23, "1.25 eV": 21, "1.5 eV": 24, "2 eV": 26, "3 eV": 21, "5 eV": 21}, "colour_CIELAB": {"L*": 80, "a*": 1, "b*": 2, "C*": 2}, "sunlight_absorbed_by_an_opaque_piece_percent": 38, "daylight_through_a_10_nm_film_percent": 17, "width_of_hyperbolic_range_eV": 0.0, "absorption_of_a_small_sphere_in_water_um2_per_um3": {"400 to 700 nm": 10, "700 to 1350 nm": 5.0}, "mean_interband_ε2_from_800_to_2500_nm": 27}, "ground_state": {"method": "r²SCAN", "program": "dft", "energy_above_hull_meV_per_atom": 69, "magnetic_order": "none"}, "notes_on_the_results": {"notes": ["The free electrons' plasma energy is 6.60 eV (6.5 across c and 6.7 along c). The mean ε₁ first rises through zero at 1.39 eV, but with an ε₂ of 23 that is too damped to count as a plasmon. The lowest zero that is sharp, or has little loss, is the plasmon at 10.48 eV.", "Up to 8 eV, the mean ε₂ of the transitions between bands has local peaks of 29 at 1.8 eV and 24 at 5.3 eV. It is already over 1 at 0.3 eV, the lowest energy that is looked at, so no onset is given. A clear window, in which it stays under 1 just above the plasmon, is looked for only where the plasmon lies under 5 eV.", "The absorption of a small sphere of it in water has no strong, clear peak between 0.5 and 5 eV, but rises to 23 μm² per μm³ by 5 eV. The sphere's plasmon needs ε₁ near −3.5 and a small ε₂.", "From 3.02 eV to 3.08 eV, ε₁ is negative for one polarisation and positive for another. But to count as hyperbolic it has to be larger in size than ε₂ in both, and no such range is 0.05 eV wide. Within that stretch it comes nearest at 3.04 eV, where ε is −0.07 + 21i across c and 0.73 + 21i along c."]}, "run_times": {"this_property": ["r²SCAN single point with independent-particle optics (9 atoms, 648 k-points, 157 bands, k·p interpolation between the k-points): 3.7 min on 4 vCPUs (Intel Xeon)."]}}